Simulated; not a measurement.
{"formula": "FeGa3", "space_group": "P4_2/mnm", "property": "relaxed structure and ground state", "method": {"name": "revPBE+D3", "program": "dft", "in_general": "The crystal is relaxed with density functional theory in a plane-wave PAW code, using revPBE+D3, with spin. That is revPBE, a GGA functional, with the D3(BJ) correction for dispersion forces. DFT starts from a learned potential's guess (PET-MAD or PET-OMat) where that lies near the starting structure, and from the starting structure too where the guess goes far. A few collinear magnetic orders are tried wherever a moment survives, and the relaxation keeps the starting symmetry unless such an order lowers it. All this is at 0 K, for perfectly ordered crystals, without zero-point energy, spin–orbit coupling or a Hubbard U."}, "values": {"volume_Å3_per_atom": 15.45, "density_g_per_cm3": 7.12, "formation_energy_eV_per_atom": -0.257, "band_gap_eV": 0.36, "least_direct_gap_eV": 0.64, "magnetic_order": "none"}, "structure": {"cell": {"a": 6.197, "c": 6.436}, "sites": [["Fe", "4f", 0.1554, 0.1554, 0], ["Ga", "4c", 0, 0.5, 0], ["Ga", "8j", 0.3444, 0.3444, 0.2612]], "relaxed_in": "revPBE+D3", "starting_structure": "a measured one from the Crystallography Open Database", "before_relaxation": {"space_group": "P4_2/mnm", "cell": {"a": 6.263, "c": 6.555}, "sites": [["Fe", "4f", 0.1563, 0.1563, 0], ["Ga", "4c", 0, 0.5, 0], ["Ga", "8j", 0.3444, 0.3444, 0.262]]}}, "measured": ["Measured at an unlisted temperature: a = 6.263 Å and c = 6.555 Å (Häussermann et al., Journal of Solid State Chemistry 165, 94, 2002; COD 1534868). The relaxed volume is 3.9% smaller. In the measured cell, the relaxed fractional coordinates put every atom within 0.01 Å of its measured place."], "notes_on_the_results": {"notes": ["Relaxed FeGa₃: space group P4_2/mnm, 16 atoms in the primitive cell, 15.45 Å³ per atom, 7.12 g/cm³", "Neighbours: Fe has 8 Ga (2 at 2.34, 2 at 2.36 and 4 at 2.46 Å) and 1 Fe at 2.72 Å. Ga1 has 2 Fe at 2.34 Å (180° apart) and 8 Ga (4 at 2.80 and 4 at 2.88 Å). Ga2 has 3 Fe (1 at 2.36 and 2 at 2.46 Å) and 5 Ga (1 at 2.73, 2 at 2.80 and 2 at 2.88 Å).", "Formation energy: −0.257 eV per atom, from ferromagnetic bcc Fe (space group Im-3m) and α-Ga (space group Cmce).", "Magnetism: no moments. No lower state came from starting with parallel or opposed spins.", "Band gap (revPBE+D3): 0.36 eV, indirect, from A to a point near k = (0, 0, 0.39). The least direct gap is 0.64 eV, at a point near k = (0, 0, 0.38). Here k is in the reciprocal axes of the conventional cell."]}, "run_times": {"this_calculation": ["revPBE+D3 single point, 8 runs (16 atoms): from 4 s (48 k-points, light settings) to 1.7 min (108 k-points, spin-polarised, light settings) on 4 vCPUs (AMD EPYC), summing to 4.9 min.", "revPBE+D3 single point, 2 runs (32 atoms, 4×4×4 k-mesh, spin-polarised, light settings): 24 to 40 s each on 16 vCPUs (AMD EPYC).", "revPBE+D3 relaxation (16 atoms, 5×5×5 k-mesh, 5 steps): 36 s on 4 vCPUs (AMD EPYC).", "revPBE+D3 single point with band energies, 3 runs (16 atoms, 5×5×5 k-mesh): from 9 s (bands at 13 k-points) to 30 s (bands at 59 k-points) on 4 vCPUs (AMD EPYC), summing to 58 s.", "s-dftd3, D3 dispersion energies at several volumes (16 atoms): 1 s on 4 vCPUs (AMD EPYC).", "Together these used 43 vCPU-minutes."]}}